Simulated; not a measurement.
{"series": "The ions of RuCpH(CO)ₙ, in the gas", "what_changes": "the number of CO ligands, n", "about": "These values are gathered from the members' own records, and the series may have further members that aren't given here. A pair of members is compared in the methods that have both. The methods disagree on it if two put it in opposite orders, each by more than any stated margin, and it's otherwise too close to tell if one is within that margin. Signs are counted likewise. A percentage is null where the mean size is within the margin. Agreement between methods doesn't show that they're right.", "quantities": [{"quantity": "the vertical ionisation energy, in eV", "methods_and_checks": ["Single points in PySCF, in a triple-zeta basis with diffuse functions (quadruple zeta for CCSD(T)), on ωB97X-D3(BJ) structures, with a shared spin–orbit shift and, unless the value is vertical, zero-point energy. A member may never have been made. The check that follows covers only the members that are marked as within it. On 24 measured vertical ionisation energies of transition metals' compounds (d⁰ and d¹⁰ halides and oxides, metallocenes and two carbonyls), ωB97M-V is off by a mean of 0.22 eV (2.3%), which passes the limit of 5% that was set beforehand, as do its trends."], "members": [{"member": "RuCpH", "ωB97M-V": 7.38, "PBE0-D3(BJ)": 7.3, "r²SCAN-D4": 7.27, "B2GP-PLYP-D3(BJ)": 7.44, "CCSD(T)": 7.49}, {"member": "RuCpH(CO)", "ωB97M-V": 7.68, "PBE0-D3(BJ)": 7.62, "r²SCAN-D4": 7.61, "B2GP-PLYP-D3(BJ)": 7.77, "CCSD(T)": 7.72}, {"member": "RuCpH(CO)2", "ωB97M-V": 8.37, "PBE0-D3(BJ)": 8.35, "r²SCAN-D4": 8.32, "B2GP-PLYP-D3(BJ)": 8.53}], "agreement": {"margin": 0.05, "all methods": {"on_each_member's_sign": {"agree": 3, "disagree": 0}, "on_each_pair's_order": {"agree": 3, "disagree": 0}}, "PBE0-D3(BJ) against ωB97M-V": {"on_each_member's_sign": {"agree": 3, "disagree": 0}, "on_each_pair's_order": {"agree": 3, "disagree": 0}, "mean_difference": -0.0533, "mean_absolute_difference_as_percent_of_the_mean_size": 0.7, "mean_absolute_difference_in_changes_between_members_as_percent_of_their_mean_size": 6.1}, "r²SCAN-D4 against ωB97M-V": {"on_each_member's_sign": {"agree": 3, "disagree": 0}, "on_each_pair's_order": {"agree": 3, "disagree": 0}, "mean_difference": -0.0767, "mean_absolute_difference_as_percent_of_the_mean_size": 1.0, "mean_absolute_difference_in_changes_between_members_as_percent_of_their_mean_size": 6.1}, "B2GP-PLYP-D3(BJ) against ωB97M-V": {"on_each_member's_sign": {"agree": 3, "disagree": 0}, "on_each_pair's_order": {"agree": 3, "disagree": 0}, "mean_difference": 0.103, "mean_absolute_difference_as_percent_of_the_mean_size": 1.3, "mean_absolute_difference_in_changes_between_members_as_percent_of_their_mean_size": 10.1}, "CCSD(T) against ωB97M-V": {"on_each_member's_sign": {"agree": 2, "disagree": 0}, "on_each_pair's_order": {"agree": 1, "disagree": 0}, "mean_difference": 0.075, "mean_absolute_difference_as_percent_of_the_mean_size": 1.0, "mean_absolute_difference_in_changes_between_members_as_percent_of_their_mean_size": 23.3}}}, {"quantity": "the adiabatic ionisation energy, in eV", "methods_and_checks": ["Single points in PySCF, in a triple-zeta basis with diffuse functions (quadruple zeta for CCSD(T)), on ωB97X-D3(BJ) structures, with a shared spin–orbit shift and, unless the value is vertical, zero-point energy. A member may never have been made. Each ion has the lowest form that any start reached. Other isomers weren't searched for, and may lie lower. The check that follows covers only the members that are marked as within it. On 23 measured adiabatic ionisation energies of transition metals' compounds (small oxides, carbonyls, Cp compounds and three monofluorides), ωB97M-V is off by a mean of 0.22 eV (2.9%), which passes the limit of 5% that was set beforehand, as do its trends."], "members": [{"member": "RuCpH", "ωB97M-V": 7.11, "PBE0-D3(BJ)": 7.04, "r²SCAN-D4": 7.0, "B2GP-PLYP-D3(BJ)": 7.15, "CCSD(T)": 7.21}, {"member": "RuCpH(CO)", "ωB97M-V": 7.24, "PBE0-D3(BJ)": 7.23, "r²SCAN-D4": 7.27, "B2GP-PLYP-D3(BJ)": 7.35, "CCSD(T)": 7.33}, {"member": "RuCpH(CO)2", "ωB97M-V": 7.73, "PBE0-D3(BJ)": 7.79, "r²SCAN-D4": 7.85, "B2GP-PLYP-D3(BJ)": 7.93}], "agreement": {"margin": 0.05, "all methods": {"on_each_member's_sign": {"agree": 3, "disagree": 0}, "on_each_pair's_order": {"agree": 3, "disagree": 0}}, "PBE0-D3(BJ) against ωB97M-V": {"on_each_member's_sign": {"agree": 3, "disagree": 0}, "on_each_pair's_order": {"agree": 3, "disagree": 0}, "mean_difference": -0.00667, "mean_absolute_difference_as_percent_of_the_mean_size": 0.6, "mean_absolute_difference_in_changes_between_members_as_percent_of_their_mean_size": 21.0}, "r²SCAN-D4 against ωB97M-V": {"on_each_member's_sign": {"agree": 3, "disagree": 0}, "on_each_pair's_order": {"agree": 3, "disagree": 0}, "mean_difference": 0.0133, "mean_absolute_difference_as_percent_of_the_mean_size": 1.2, "mean_absolute_difference_in_changes_between_members_as_percent_of_their_mean_size": 37.1}, "B2GP-PLYP-D3(BJ) against ωB97M-V": {"on_each_member's_sign": {"agree": 3, "disagree": 0}, "on_each_pair's_order": {"agree": 3, "disagree": 0}, "mean_difference": 0.117, "mean_absolute_difference_as_percent_of_the_mean_size": 1.6, "mean_absolute_difference_in_changes_between_members_as_percent_of_their_mean_size": 25.8}, "CCSD(T) against ωB97M-V": {"on_each_member's_sign": {"agree": 2, "disagree": 0}, "on_each_pair's_order": {"agree": 1, "disagree": 0}, "mean_difference": 0.095, "mean_absolute_difference_as_percent_of_the_mean_size": 1.3, "mean_absolute_difference_in_changes_between_members_as_percent_of_their_mean_size": 7.7}}}, {"quantity": "the adiabatic electron affinity, in eV", "methods_and_checks": ["Single points in PySCF, in a triple-zeta basis with diffuse functions (quadruple zeta for CCSD(T)), on ωB97X-D3(BJ) structures, with a shared spin–orbit shift and, unless the value is vertical, zero-point energy. A member may never have been made. Each ion has the lowest form that any start reached. Other isomers weren't searched for, and may lie lower. The check that follows covers only the members that are marked as within it. On 36 measured adiabatic electron affinities of transition metals' compounds (mostly oxides and carbonyls, with only two halides), ωB97M-V is off by a mean of 0.20 eV (9.8%), which passes the limit of 12% that was set beforehand, as do its trends."], "members": [{"member": "RuCpH", "note": "The quartet of RuCpH⁻ lies too close to its doublet to be sure of its spin. In the reference determinant of B2GP-PLYP-D3(BJ), RuCpH⁻ is a mixture of spins (⟨S²⟩ is 1.02, against 0.75 for a pure doublet), which makes B2GP-PLYP-D3(BJ) less sure. Its own record has more doubts."}, {"member": "RuCpH(CO)", "ωB97M-V": 1.4, "PBE0-D3(BJ)": 1.46, "r²SCAN-D4": 1.57, "B2GP-PLYP-D3(BJ)": 1.54, "CCSD(T)": 1.52}, {"member": "RuCpH(CO)2", "note": "In ωB97M-V the anion lies above the neutral and a free electron, so it's at best metastable. "}]}, {"quantity": "the peak of the total cross section for ionisation by electrons, in Å²", "methods_and_checks": ["The binary-encounter-Bethe (BEB) model, on PySCF's Hartree–Fock orbitals with its threshold moved to DFT's ionisation energy, or on G₀W₀'s levels from ωB97X-D3(BJ). Both have core potentials beyond Ne. On 1 measured peak cross section of a transition metal's compound, BEB on Hartree–Fock's levels is off by 0.30 Å² (2.0%), but that is too few to judge."], "members": [{"member": "RuCpH", "BEB on Hartree–Fock's levels": 17.0, "BEB on G₀W₀'s levels": 20.0}, {"member": "RuCpH(CO)", "BEB on Hartree–Fock's levels": 18.8, "BEB on G₀W₀'s levels": 22.1}, {"member": "RuCpH(CO)2", "BEB on Hartree–Fock's levels": 20.4, "BEB on G₀W₀'s levels": 24.0}], "agreement": {"BEB on G₀W₀'s levels against BEB on Hartree–Fock's levels": {"on_each_member's_sign": {"agree": 3, "disagree": 0}, "on_each_pair's_order": {"agree": 3, "disagree": 0}, "mean_difference": 3.3, "mean_absolute_difference_as_percent_of_the_mean_size": 17.6, "mean_absolute_difference_in_changes_between_members_as_percent_of_their_mean_size": 17.6}}}, {"quantity": "the mean static electronic polarisability, in Å³", "methods_and_checks": ["ωB97M-V without its VV10 term, in PySCF, with all electrons in x2c-TZVPPall and diffuse functions. The polarisability is the electronic part alone, from the dipole in small static fields. The check that follows covers only the members that are marked as within it. On 16 measured polarisabilities (of hydrides, halides, three metallocenes and OsO4), ωB97M-V is off by a mean of 0.31 Å³ (3.6%), which passes the limit of 6% that was set beforehand, as do its trends."], "members": [{"member": "RuCpH", "ωB97M-V": 12.9}, {"member": "RuCpH(CO)", "ωB97M-V": 15.3}, {"member": "RuCpH(CO)2", "ωB97M-V": 17.1}]}]}